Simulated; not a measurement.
{"formula": "Li3N", "space_group": "P6/mmm", "property": "the bulk modulus, at the volume where the RPA's energy is least", "method": {"name": "the RPA on the bulk modulus, starting from the crystal as relaxed in r²SCAN", "program": "VASP 6.6.1; our DFT code", "by_quantity": ["bulk modulus: RPA"], "in_general": "Exact exchange plus correlation in the random-phase approximation (RPA), on r²SCAN's orbitals, at five volumes, without vibrations. The ground state's own method gives the curve's shape. Against measurements listed by Goldzak et al. (2022) and Levämäki et al. (2014), it missed on average by 2% for seven simple insulators, 4% for ten nonmagnetic transition metals and 7% for five soft metals. r²SCAN missed by 3, 8 and 6%. VASP gives the exchange and correlation energies, or our DFT code for a soft metal, and in a check the other repeats them. Our own scripts choose the cells, combine and extrapolate the runs, and fit the curve.", "caveats": ["The error is judged from the energies' scatter and their changes with the settings, and from the error of the volume, on which a modulus depends steeply. It leaves out the RPA's own error."]}, "notes": ["The error is judged from the energies' scatter and their changes with the settings, and from the error of the volume, on which a modulus depends steeply. It leaves out the RPA's own error. The calculations went as far as 64 k-points."], "values": {"bulk_modulus_by_the_RPA_in_GPa": 56}, "structure": {"cell": {"a": 3.61, "c": 3.856}, "sites": [["Li", "1a", 0, 0, 0], ["Li", "2d", "1/3", "2/3", 0.5], ["N", "1b", 0, 0, 0.5]], "relaxed_in": "r²SCAN", "starting_structure": "a measured one from the Crystallography Open Database"}, "notes_on_the_results": {"notes": ["VASP calculated the energy by the RPA, with exact exchange, on r²SCAN's orbitals, at 8.91, 9.84, 10.88, 12.02 and 13.29 Å³ per atom. The cell's shape changes as it does under a slight pressure in r²SCAN.", "Bulk modulus by the RPA: 56 ± 3 GPa, at zero pressure and without vibrations. That is at 10.92 Å³ per atom, where its energy is least.", "From the same cells r²SCAN gives 56 GPa, at its own 10.88 Å³ per atom.", "At those volumes the RPA's energy lies 91, 22, 0, 19 and 66 meV per atom above the lowest of them, and r²SCAN's figures are 86, 20, 0, 18 and 68.", "r²SCAN's curve is scaled and tilted to fit the RPA's energies, which scatter about it by 1.0 meV per atom. The symmetry is kept, so nothing here tests whether the crystal is stable."], "on_the_method": {"uncertainty_of_the_calculation": {"bulk modulus": "2.9 GPa"}}}, "run_times": {"this_calculation": ["Our DFT code, r²SCAN relaxation in a fixed cell, 7 runs (4 atoms, 10×10×10 k-mesh, 1 step): 2 to 5 s each on 4 vCPUs, summing to 20 s."]}}